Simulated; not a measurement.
{"material": "amorphous Y₀.₆Hf₀.₄O₁.₄₆N₀.₁₆ on monolayer WS₂", "family": "amorphous insulators on monolayer channels", "design": {"channel": "WS2", "host": "Y", "guest": "Hf", "share": 0.4, "nitrogen": 0.1}, "what": "one periodic stack of amorphous Y₀.₆Hf₀.₄O₁.₄₆N₀.₁₆ and monolayer WS₂, with two interfaces", "formula": "Hf17W12Y25H8N7O65S24", "method": "A stack is periodic, with one perfect trigonal prismatic sheet of 12 formula units between the two faces of a film of the insulator. The film was melted and quenched alone by the learned potential PET-MAD, with every mass set to 25 u, and four hydrogens on each face, which extra anions balance (two H₂O in an oxide). Restraints kept it within 21 Å, the anions apart, and each hydrogen on an anion near its face. That potential, with D3's dispersion, laid the sheet on the film and set the stack's height. Then r²SCAN+rVV10 relaxed its atoms for up to about eight steps at Γ, and r²SCAN at one other k-point lined up the sheet and the film's middle by the potentials at their atoms. The insulator's edges are medians over 6 cells of the glass alone, which PET-MAD quenched and r²SCAN relaxed. They are from PBE0 with 1/ε∞ of exact exchange, in one snapshot of PET-MAD's zero-point and 300 K vibrations. The sheet is cut from the 2H crystal, as r²SCAN+rVV10 relaxes that. Its edges are the free sheet's in HSE06, each moved as spin–orbit coupling moves r²SCAN's. The code is our DFT code, but for the crystal, the spin–orbit shifts and the glass's ε∞, which are VASP's.", "check_against_measurements": {"summary": "This method failed its check, against 20 barriers for holes by photoemission on MoS₂ and WS₂ of one or more layers. A change of insulator was 1.31 eV off (root mean square), where 0.5 was allowed and predicting no change gives 1.28. The values were 1.0 eV off, and the worst, one each of TiO₂ and ZnO, 2.5 eV. Three changes of channel on silica were 0.95 eV off, against 0.57. Six conduction edges by internal photoemission were from 0.4 eV too low to 1.4 eV too high. These figures are from before hydrogen was tethered to the anions in the melt. The channel's gap, which the barrier for electrons subtracts, is unchecked, as are the density, the permittivity and the bonds.", "properties": {}}, "caveats": ["The barriers rest on the dipoles of the film's faces, which the potential and the assumed amount of hydrogen set, and the standard errors leave that out. The potential feels no long-range field, and nothing keeps a film unpolarised. So a stack's barriers are for the film's middle, between faces whose own can differ by 2 eV. An insulator that is grown on a sheet may meet it quite differently, and its screening of the sheet's gap isn't included.", "A stack has a gap if r²SCAN gives it over 0.3 eV at its one k-point. The others are averaged in, and the mean is unsound if they are the majority.", "By our own rule, a cell is partly crystallised if its cations' strongest Bragg peak is over half a perfect crystal's. Glassy ones have 0.15 to 0.4 of it, and some lie between.", "The hybrid's gaps of these glasses can miss those of real films by about 2 eV either way. Silica's is 9.9 eV against a measured 8.9 (Afanas'ev and Stesmans, 2000).", "The quick quench leaves defects in some films, such as molecules of water, or silicon with under four anions."], "against_photoemission": "This very pair wasn't compared. In the check's Y₂O₃ on monolayer WS₂, the barrier for holes is 1.40 eV below one group's measured value. Nitrogen moves the valence edge, and this design may miss by another amount.", "this_stack": {"electron_barrier_ev": 2.575, "hole_barrier_ev": 0.484, "r2scan_gap_at_one_k_point_ev": 1.499}, "mean_of_all_stacks": {"electron_barrier_ev": 2.778, "hole_barrier_ev": 0.283, "percent_with_a_gap": 100.0}, "partly_crystallised": false, "strongest_bragg_peak_of_the_cations": 0.345, "closest_pair_across_without_hydrogen": {"atoms": "S–O", "angstrom": 2.8}, "hydrogens_on_no_anion": 0, "oxygens_with_two_or_more_hydrogens": 1, "quench_ps": 14.1, "structure_from_learned_potential": {"lattice_angstrom": [[10.97, 0.0, 0.0], [-5.485, 9.5, 0.0], [0.0, 0.0, 23.274]], "sites_fractional": [["W", 0.1462, 0.6408, 0.0793], ["S", 0.8125, 0.3069, 0.012], ["S", 0.8141, 0.3098, 0.1462], ["W", 0.3118, 0.9743, 0.0801], ["S", 0.9804, 0.6416, 0.0118], ["S", 0.9772, 0.6413, 0.1449], ["W", 0.147, 0.142, 0.0776], ["S", 0.813, 0.8098, 0.0107], ["S", 0.8124, 0.8088, 0.1457], ["W", 0.3128, 0.4768, 0.0776], ["S", 0.9804, 0.1425, 0.0108], ["S", 0.9814, 0.1424, 0.1453], ["W", 0.4789, 0.8094, 0.0807], ["S", 0.1458, 0.476, 0.011], ["S", 0.1477, 0.4752, 0.1461], ["W", 0.4808, 0.3087, 0.0784], ["S", 0.1477, 0.9747, 0.0114], ["S", 0.1447, 0.9756, 0.1457], ["W", 0.6476, 0.6431, 0.0781], ["S", 0.3147, 0.3093, 0.0105], ["S", 0.3148, 0.312, 0.1436], ["W", 0.8141, 0.9754, 0.0785], ["S", 0.4805, 0.6465, 0.0124], ["S", 0.4803, 0.6414, 0.1458], ["W", 0.646, 0.1422, 0.0801], ["S", 0.3123, 0.8079, 0.0134], ["S", 0.3113, 0.8075, 0.1474], ["W", 0.812, 0.474, 0.0784], ["S", 0.4779, 0.1382, 0.0134], ["S", 0.4788, 0.1431, 0.147], ["W", 0.9789, 0.8094, 0.0783], ["S", 0.6467, 0.4758, 0.0108], ["S", 0.646, 0.4755, 0.1455], ["W", 0.9808, 0.3092, 0.0787], ["S", 0.6443, 0.9745, 0.0139], ["S", 0.6492, 0.9768, 0.1465], ["Hf", 0.2412, 0.5182, 0.6826], ["Hf", 0.3713, 0.6158, 0.4332], ["O", 0.4766, 0.7758, 0.3777], ["N", 0.4089, 0.2747, 0.5881], ["O", 0.0216, 0.1286, 0.399], ["O", 0.1237, 0.1944, 0.5462], ["O", 0.4755, 0.5402, 0.8799], ["O", 0.2125, 0.2358, 0.8459], ["O", 0.7344, 0.9505, 0.3209], ["Y", 0.7133, 0.221, 0.4651], ["O", 0.8558, 0.2999, 0.8427], ["O", 0.1568, 0.511, 0.7682], ["N", 0.9779, 0.1891, 0.7718], ["Y", 0.6296, 0.7422, 0.6446], ["O", 0.2188, 0.5192, 0.3726], ["Y", 0.3063, 0.7019, 0.3062], ["O", 0.2033, 0.5272, 0.5906], ["O", 0.2633, 0.8312, 0.7704], ["O", 0.4886, 0.8845, 0.2656], ["Y", 0.9518, 0.7061, 0.3266], ["Y", 0.5454, 0.5789, 0.7898], ["O", 0.5473, 0.027, 0.4311], ["Y", 0.9498, 0.7769, 0.5835], ["O", 0.0936, 0.7819, 0.4065], ["O", 0.884, 0.1681, 0.6057], ["O", 0.8362, 0.1187, 0.4877], ["O", 0.2161, 0.6309, 0.8808], ["O", 0.2923, 0.3999, 0.4591], ["O", 0.919, 0.9482, 0.8347], ["O", 0.1598, 0.0099, 0.6161], ["Y", 0.3484, 0.4367, 0.5517], ["O", 0.182, 0.2994, 0.6681], ["O", 0.7268, 0.7104, 0.7267], ["O", 0.4566, 0.0269, 0.6883], ["Hf", 0.4735, 0.8826, 0.7451], ["O", 0.8185, 0.7499, 0.3973], ["O", 0.4308, 0.533, 0.6384], ["Y", 0.4304, 0.7188, 0.8937], ["Y", 0.6266, 0.6995, 0.3311], ["O", 0.2328, 0.1817, 0.2537], ["O", 0.9906, 0.682, 0.87], ["O", 0.735, 0.586, 0.2977], ["Y", 0.3592, 0.7573, 0.5659], ["O", 0.9051, 0.5133, 0.3747], ["O", 0.2398, 0.688, 0.4738], ["Y", 0.9687, 0.1677, 0.8678], ["Hf", 0.791, 0.9817, 0.5502], ["N", 0.3047, 0.1203, 0.454], ["O", 0.5698, 0.0624, 0.7969], ["Y", 0.6536, 0.1047, 0.6385], ["O", 0.3421, 0.1884, 0.731], ["O", 0.4183, 0.5867, 0.2834], ["O", 0.3494, 0.9179, 0.3474], ["O", 0.706, 0.6424, 0.5784], ["Hf", 0.0119, 0.5903, 0.4454], ["Y", 0.8364, 0.578, 0.7026], ["O", 0.6997, 0.2694, 0.5637], ["Y", 0.4378, 0.3223, 0.884], ["O", 0.4594, 0.9322, 0.9046], ["Y", 0.3183, 0.9155, 0.4427], ["Hf", 0.7085, 0.6494, 0.4743], ["Hf", 0.2804, 0.0806, 0.5427], ["O", 0.7755, 0.2023, 0.3687], ["O", 0.1006, 0.8957, 0.5142], ["O", 0.8266, 0.8544, 0.4998], ["O", 0.758, 0.2641, 0.7086], ["Y", 0.0185, 0.9315, 0.4334], ["O", 0.3515, 0.4414, 0.7431], ["Y", 0.9548, 0.4019, 0.5891], ["O", 0.5435, 0.5829, 0.414], ["O", 0.7664, 0.0467, 0.9014], ["Y", 0.6743, 0.3742, 0.3356], ["Y", 0.792, 0.4547, 0.8638], ["Hf", 0.6487, 0.4245, 0.583], ["O", 0.0383, 0.2628, 0.2847], ["Hf", 0.1844, 0.2353, 0.7619], ["Hf", 0.9014, 0.1388, 0.338], ["O", 0.0278, 0.4406, 0.6774], ["O", 0.9251, 0.5315, 0.7797], ["N", 0.4213, 0.3142, 0.345], ["O", 0.3274, 0.0693, 0.8805], ["O", 0.8641, 0.534, 0.6083], ["O", 0.3763, 0.7309, 0.6763], ["O", 0.9719, 0.4087, 0.4888], ["O", 0.0732, 0.0423, 0.7172], ["Hf", 0.5716, 0.0024, 0.3453], ["Hf", 0.0499, 0.1122, 0.6276], ["O", 0.3721, 0.9615, 0.5442], ["Y", 0.3352, 0.0975, 0.3092], ["O", 0.5004, 0.7601, 0.803], ["O", 0.0816, 0.95, 0.3274], ["O", 0.629, 0.3442, 0.4253], ["Hf", 0.4108, 0.3458, 0.6683], ["Hf", 0.4356, 0.3263, 0.4313], ["O", 0.8692, 0.6116, 0.4912], ["O", 0.5588, 0.1587, 0.3026], ["Hf", 0.629, 0.1, 0.8793], ["O", 0.6597, 0.937, 0.7034], ["O", 0.5541, 0.4538, 0.5075], ["Y", 0.8539, 0.9489, 0.7439], ["N", 0.6143, 0.4103, 0.6731], ["O", 0.4556, 0.6595, 0.5161], ["O", 0.1057, 0.681, 0.2701], ["O", 0.6001, 0.9034, 0.5843], ["O", 0.0237, 0.7622, 0.6741], ["Hf", 0.1329, 0.6553, 0.8126], ["Y", 0.213, 0.9497, 0.6996], ["Y", 0.0596, 0.2694, 0.4694], ["Y", 0.2673, 0.3747, 0.3071], ["O", 0.615, 0.2679, 0.9065], ["Hf", 0.936, 0.3457, 0.7551], ["Y", 0.5635, 0.2372, 0.7501], ["N", 0.8675, 0.9213, 0.6215], ["N", 0.6049, 0.4136, 0.8121], ["H", 0.0676, 0.0111, 0.3019], ["H", 0.0747, 0.6469, 0.2316], ["H", 0.5555, 0.8877, 0.2382], ["H", 0.1569, 0.1529, 0.2268], ["H", 0.2317, 0.0169, 0.8675], ["H", 0.0322, 0.7143, 0.9075], ["H", 0.8991, 0.8719, 0.8604], ["H", 0.3618, 0.0015, 0.8913]]}, "structure_after_r2scan": {"lattice_angstrom": [[10.97, 0.0, 0.0], [-5.485, 9.5, 0.0], [0.0, 0.0, 23.274]], "sites_fractional": [["W", 0.1421, 0.6258, 0.08], ["S", 0.8093, 0.2919, 0.0123], ["S", 0.8098, 0.2939, 0.1473], ["W", 0.3087, 0.9595, 0.0806], ["S", 0.9763, 0.6262, 0.0121], ["S", 0.9732, 0.6253, 0.1462], ["W", 0.1439, 0.1273, 0.0789], ["S", 0.8098, 0.7942, 0.0114], ["S", 0.8093, 0.7935, 0.1471], ["W", 0.3097, 0.4617, 0.0784], ["S", 0.977, 0.1272, 0.0116], ["S", 0.9775, 0.1268, 0.1467], ["W", 0.4757, 0.7946, 0.0814], ["S", 0.1415, 0.4602, 0.0116], ["S", 0.1437, 0.4596, 0.1473], ["W", 0.4771, 0.2937, 0.0787], ["S", 0.1432, 0.9592, 0.012], ["S", 0.1414, 0.9603, 0.1472], ["W", 0.6433, 0.6279, 0.0792], ["S", 0.3106, 0.2945, 0.0107], ["S", 0.3117, 0.2967, 0.1447], ["W", 0.8101, 0.9602, 0.0793], ["S", 0.4769, 0.6311, 0.0125], ["S", 0.4763, 0.626, 0.147], ["W", 0.6424, 0.1263, 0.0801], ["S", 0.3084, 0.7926, 0.0135], ["S", 0.3074, 0.792, 0.1483], ["W", 0.8081, 0.4588, 0.079], ["S", 0.4745, 0.1237, 0.0131], ["S", 0.4758, 0.1277, 0.1477], ["W", 0.9756, 0.7936, 0.0793], ["S", 0.6432, 0.4619, 0.0114], ["S", 0.6423, 0.4601, 0.1466], ["W", 0.9766, 0.2935, 0.0797], ["S", 0.6414, 0.9583, 0.0136], ["S", 0.6456, 0.9615, 0.1476], ["Hf", 0.2421, 0.5233, 0.6815], ["Hf", 0.3738, 0.6216, 0.4336], ["O", 0.4786, 0.7817, 0.3778], ["N", 0.4103, 0.2818, 0.5869], ["O", 0.0229, 0.1357, 0.397], ["O", 0.1225, 0.196, 0.5447], ["O", 0.4769, 0.545, 0.8807], ["O", 0.2111, 0.2364, 0.8454], ["O", 0.7342, 0.9543, 0.3186], ["Y", 0.7169, 0.2277, 0.464], ["O", 0.8465, 0.2976, 0.8395], ["O", 0.1581, 0.5156, 0.7675], ["N", 0.9798, 0.1931, 0.77], ["Y", 0.6298, 0.7466, 0.6431], ["O", 0.2209, 0.5246, 0.3725], ["Y", 0.3065, 0.7087, 0.3076], ["O", 0.2055, 0.5317, 0.5897], ["O", 0.2633, 0.8361, 0.77], ["O", 0.4895, 0.8896, 0.2647], ["Y", 0.9521, 0.7109, 0.3272], ["Y", 0.5483, 0.5855, 0.7893], ["O", 0.5492, 0.0341, 0.4301], ["Y", 0.9517, 0.7833, 0.5828], ["O", 0.0949, 0.7866, 0.4066], ["O", 0.8859, 0.1738, 0.6051], ["O", 0.8386, 0.1245, 0.4868], ["O", 0.216, 0.6404, 0.8799], ["O", 0.2947, 0.4068, 0.4591], ["O", 0.9074, 0.9453, 0.832], ["O", 0.1622, 0.0151, 0.615], ["Y", 0.3501, 0.4424, 0.5515], ["O", 0.1835, 0.3055, 0.6682], ["O", 0.7255, 0.7129, 0.7252], ["O", 0.4586, 0.033, 0.6885], ["Hf", 0.4746, 0.8875, 0.7441], ["O", 0.8191, 0.7563, 0.3971], ["O", 0.4318, 0.537, 0.6384], ["Y", 0.4303, 0.7239, 0.8921], ["Y", 0.628, 0.7037, 0.332], ["O", 0.233, 0.1852, 0.2555], ["O", 0.9882, 0.6866, 0.8682], ["O", 0.7369, 0.5918, 0.2971], ["Y", 0.3621, 0.7622, 0.5655], ["O", 0.9051, 0.5181, 0.3752], ["O", 0.2424, 0.693, 0.4742], ["Y", 0.9687, 0.1652, 0.8646], ["Hf", 0.7955, 0.9897, 0.55], ["N", 0.3067, 0.1245, 0.4521], ["O", 0.5674, 0.0637, 0.7979], ["Y", 0.6519, 0.1085, 0.6361], ["O", 0.346, 0.1947, 0.7306], ["O", 0.4174, 0.5932, 0.2828], ["O", 0.349, 0.9207, 0.3474], ["O", 0.7076, 0.6478, 0.579], ["Hf", 0.012, 0.5962, 0.4457], ["Y", 0.8385, 0.5829, 0.7007], ["O", 0.702, 0.2745, 0.5622], ["Y", 0.4391, 0.3269, 0.8824], ["O", 0.4695, 0.9409, 0.9083], ["Y", 0.3201, 0.9194, 0.4429], ["Hf", 0.7094, 0.6564, 0.4744], ["Hf", 0.2836, 0.0862, 0.5418], ["O", 0.7774, 0.2071, 0.3671], ["O", 0.1046, 0.9006, 0.5133], ["O", 0.8311, 0.8605, 0.5008], ["O", 0.7584, 0.2638, 0.707], ["Y", 0.0198, 0.9373, 0.4335], ["O", 0.3548, 0.4477, 0.7431], ["Y", 0.9561, 0.4056, 0.5879], ["O", 0.5448, 0.5894, 0.4144], ["O", 0.7739, 0.0639, 0.9076], ["Y", 0.6745, 0.3791, 0.3351], ["Y", 0.7927, 0.4596, 0.8614], ["Hf", 0.6524, 0.43, 0.5813], ["O", 0.0387, 0.2646, 0.2818], ["Hf", 0.1877, 0.2413, 0.7606], ["Hf", 0.9012, 0.1421, 0.336], ["O", 0.0285, 0.4461, 0.6763], ["O", 0.9247, 0.5338, 0.7782], ["N", 0.4255, 0.3252, 0.3459], ["O", 0.3288, 0.0718, 0.8853], ["O", 0.8681, 0.5406, 0.6068], ["O", 0.3766, 0.7365, 0.6751], ["O", 0.9731, 0.4137, 0.4877], ["O", 0.078, 0.049, 0.7163], ["Hf", 0.572, 0.008, 0.3449], ["Hf", 0.0543, 0.1188, 0.6269], ["O", 0.3758, 0.9679, 0.5446], ["Y", 0.3321, 0.1039, 0.3149], ["O", 0.4982, 0.7627, 0.8026], ["O", 0.0808, 0.9532, 0.329], ["O", 0.6316, 0.351, 0.4253], ["Hf", 0.4157, 0.3514, 0.6676], ["Hf", 0.4385, 0.3329, 0.4317], ["O", 0.8691, 0.6172, 0.4911], ["O", 0.5544, 0.1625, 0.3032], ["Hf", 0.6358, 0.1107, 0.8794], ["O", 0.6586, 0.9409, 0.7025], ["O", 0.5566, 0.4612, 0.5072], ["Y", 0.8553, 0.9521, 0.7389], ["N", 0.6179, 0.4114, 0.6715], ["O", 0.4613, 0.6664, 0.5159], ["O", 0.1037, 0.6807, 0.2701], ["O", 0.604, 0.9097, 0.583], ["O", 0.0258, 0.7683, 0.674], ["Hf", 0.1325, 0.6596, 0.8104], ["Y", 0.2161, 0.956, 0.6983], ["Y", 0.0614, 0.2755, 0.468], ["Y", 0.2686, 0.3826, 0.3089], ["O", 0.6193, 0.276, 0.9089], ["Hf", 0.9359, 0.3488, 0.753], ["Y", 0.566, 0.2395, 0.7488], ["N", 0.8694, 0.9281, 0.623], ["N", 0.6029, 0.4153, 0.8121], ["H", 0.063, 0.0128, 0.3041], ["H", 0.057, 0.607, 0.2421], ["H", 0.5606, 0.8801, 0.2447], ["H", 0.1447, 0.1588, 0.237], ["H", 0.2383, 0.0189, 0.8669], ["H", 0.0335, 0.722, 0.9047], ["H", 0.8974, 0.8689, 0.8556], ["H", 0.3667, 0.006, 0.8946]]}, "definitions": "The barrier for holes is the channel's valence edge less the insulator's, and that for electrons is the insulator's conduction edge less the channel's. By our own rule, the glass's valence edge passes over one filled level for every 20 anions, which in oxides usually puts it 0.2 to 0.7 eV under the highest, and with nitrogen can put it further. Its conduction edge passes over up to as many empty levels that are spread over fewer than ten atoms.", "run_times": ["r²SCAN and HSE06 on the channel in our DFT code, 2 runs (3 to 12 atoms): 22 to 28 s each on 16 vCPUs (AMD EPYC, Intel Xeon).", "melt, quench and vibrations of the glass with PET-MAD, 6 runs (97 atoms): 1,439 to 2,413 s each on 4 vCPUs (AMD EPYC).", "r²SCAN relaxation of the glass in our DFT code, 6 runs (97 atoms): 101 to 722 s each on 16 vCPUs (AMD EPYC, Intel Xeon).", "levels of the glass in our DFT code, once with HSE06 and twice with dielectric-dependent PBE0, 6 runs (97 atoms): 387 to 1,169 s each on 16 vCPUs (AMD EPYC, Intel Xeon).", "melt and quench of the film with PET-MAD, 16 runs (122 atoms): 1,320 to 3,031 s each on 4 vCPUs (AMD EPYC).", "relaxation of the sheet on the film with PET-MAD and D3, 16 runs (158 atoms): 363 to 605 s each on 4 vCPUs (AMD EPYC).", "r²SCAN+rVV10 relaxation of the stack in our DFT code, 15 runs (158 atoms): 81 to 156 s each on 16 vCPUs (AMD EPYC, Intel Xeon).", "r²SCAN+rVV10 relaxation of the stack in our DFT code, with no result as it stopped with an error, 2 runs: 309 to 461 s each on 16 vCPUs (AMD EPYC)."]}